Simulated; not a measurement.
{"formula": "MgMn2SnO6", "space_group": "R3", "property": "band gap and magnetic moments under pressure", "method": {"name": "r²SCAN+U (U = 1.7 eV on Mn), from cells of slightly less and more volume with the shape and atoms relaxed, at 0 K", "program": "dft", "known_error": "In our tests of r²SCAN on nine mostly stiff crystals without moments, the gap's dE/d ln V was on average 1.0 eV from the measured one and its dE/dP 7 meV per GPa, though a soft crystal's error per GPa can be many times that, and those tests say nothing of a magnet's slopes."}, "notes": ["The slopes leave out spin–orbit coupling, which can change them.", "The remaining notes are on the crystal's structure and ground state.", "In our tests on oxides, the gap in r²SCAN with a U missed measured ones by 0.5 eV on average, and was about as often too wide as too narrow.", "r²SCAN+U can choose the wrong magnetic order, or give one to a crystal that really has none."], "structure": {"cell": {"a": 5.167, "c": 14.057}, "sites": [["Mg", "3a", 0, 0, 0], ["Mn", "3a", 0, 0, 0.2036], ["Mn", "3a", 0, 0, 0.7166], ["Sn", "3a", 0, 0, 0.5102], ["O", "9b", 0.0053, 0.2922, 0.1134], ["O", "9b", 0.0338, 0.6954, 0.2724]], "relaxed_in": "r²SCAN+U (U = 1.7 eV on Mn)", "starting_structure": "a calculated one from the Alexandria database"}, "values": {"gap_slope_with_pressure_meV_per_GPa": -17.0, "gap_slope_with_log_volume_eV": 2.86, "least_direct_gap_slope_with_log_volume_eV": 3.04, "log_moment_slope_with_log_volume": 0.18, "hydrostatic_bulk_modulus_GPa": 168}, "ground_state": {"method": "r²SCAN+U", "program": "dft", "energy_above_hull_meV_per_atom": 53, "band_gap_eV": 0.79, "band_gap_with_spin_orbit_eV": 0.79, "magnetic_order": "ferromagnetic"}, "notes_on_the_results": {"notes": ["With 2% less and more volume (steps of 0.02 in ln V), and the shape and atoms relaxed, in the same magnetic order, the pressure changes by +3.52 and −3.21 GPa, which is a bulk modulus of 168 GPa. Each 1% of volume changes a by 0.27% and c by 0.45%.", "The r²SCAN+U gap changes by −57 meV when squeezed and by +57 meV when stretched, so dE/d ln V is 2.86 eV and dE/dP is −17.0 meV per GPa.", "The least direct gap changes by −61 meV when squeezed and by +61 meV when stretched, so its dE/d ln V is 3.04 eV and its dE/dP is −18.1 meV per GPa.", "The integral of the spin density's size, which is 0.85 μB per atom, changes by −0.35% when squeezed and by +0.36% when stretched, so d ln m/d ln V is 0.18. The net moment doesn't change."]}, "run_times": {"this_property": ["r²SCAN+U relaxation in a fixed cell, 5 runs (10 atoms, 7×7×7 k-mesh, spin-polarised): from 13 s (1 step) to 32 s (6 steps) on 16 vCPUs (AMD EPYC), summing to 1.9 min.", "r²SCAN+U single point with band energies, 3 runs (10 atoms, 7×7×7 k-mesh, spin-polarised): from 12 s (bands at 44 k-points) to 16 s (bands at 54 k-points) on 16 vCPUs (AMD EPYC), summing to 41 s.", "Together these used 42 vCPU-minutes."]}}